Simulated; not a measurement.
{"formula": "CuFeF5", "space_group": "P-1", "property": "altermagnetism and spin splitting", "method": {"name": "r²SCAN+U (U = 3 eV on Cu and 2.5 eV on Fe)", "program": "dft", "known_error": "Its classing of a given order agreed with a second analysis for all 137 antiferromagnets in our tests, so it is as sure as the calculated order and structure."}, "notes": ["The remaining notes are on the crystal's structure and ground state.", "In our tests on five chlorides and bromides, the gap in r²SCAN with a U was up to 1.5 eV too narrow. We have tested no fluoride, whose gap may be several eV too narrow.", "r²SCAN+U can choose the wrong magnetic order, or give one to a crystal that really has none.", "Where Cu is beyond divalent, the gap and the moments can be false: r²SCAN with a U gave both to LaCuO₃, whose films are paramagnetic metals (Wang et al., arXiv:2504.07369, 2025)."], "structure": {"cell": {"a": 3.833, "b": 4.948, "c": 5.222, "alpha": 93.35, "beta": 104.86, "gamma": 108.2}, "sites": [["Cu", "1a", 0, 0, 0], ["Fe", "1g", 0, 0.5, 0.5], ["F", "1h", 0.5, 0.5, 0.5], ["F", "2i", 0.063, 0.8185, 0.3033], ["F", "2i", 0.221, 0.7636, 0.8364]], "relaxed_in": "r²SCAN+U (U = 3 eV on Cu and 2.5 eV on Fe)", "starting_structure": "a calculated one, made by putting other elements into a structure from the Materials Project or the Crystallography Open Database and relaxing it with the learned potential PET-OMat"}, "values": {"is_altermagnet": false, "largest_spin_moment_within_a_sphere_μB": 4.07}, "ground_state": {"method": "r²SCAN+U", "program": "dft", "energy_above_hull_meV_per_atom": 30, "magnetic_order": "antiferromagnetic"}, "notes_on_the_results": {"notes": ["In the calculated order, spins are opposed in all of the Cu–Fe pairs at 3.49 Å and in all at 3.70 Å. The real crystal's pattern can be another.", "It isn't an altermagnet, since a translation takes one spin's atoms to the other's, which makes the two spins' bands the same at every k-point. None of the orders that were searched is one."]}}